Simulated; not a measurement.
{"formula": "LiTaO3", "space_group": "R3c", "property": "a dopant's or impurity's charge states, levels and formation energy", "of": {"defect": "interstitial Si"}, "series": ["Guests between the atoms in LiTaO3 (R3c)", "Si between the atoms in different crystals"], "results": {"r²SCAN": {"method": {"name": "r²SCAN supercell at one k-point, searched from several starting structures in PBEsol, corrected for its size, and set against HSE06's band edges, with the energies of the states that are stable or nearly so from a larger supercell of 190 atoms", "program": "VASP 6.6.1 for the supercells and the alignment of the band edges, and our DFT code for the host's permittivities, gap in HSE06 and competing phases, with our own scripts for the search, the relaxations and the size correction", "known_error": "As it's run here, against 10 measured levels of interstitials (all in Si or Ge), this method was 0.08 eV off on average, or 7% of the gap (18% at worst), where guessing mid-gap is 27% off. Any that it didn't find in the gap (2) count as at its edge. That passed our mark. The tests of the method as it's run here weren't blind: the calculation, and our rules for which values count, were refined after results on those cases had been seen, though nothing was fitted to them. Formation energies were checked only for 8 interstitial 3d metals in Si, and were 0.43 eV (16%) from measured ones on average, and mostly too low.", "formation_energies": "They are VASP's, all lowered by 0.05 eV, which is our DFT code's difference from it on single points at a charge of +4, each with its own elements. That is because VASP's PAW files here are lighter."}, "values": {"host_band_gap_in_HSE06_eV": 5.44, "stable_charges": [4, 2, 1], "further_charges_may_be_stable": true, "transition_levels": [{"charges": "+4/+2", "above_valence_band_eV": 4.23, "below_conduction_band_eV": 1.21}, {"charges": "+2/+1", "above_valence_band_eV": null, "below_conduction_band_eV": null}], "formation_energy_with_fermi_level_at_valence_band_top_eV": {"+4": -13.83, "+2": -5.38, "+1": null}, "formation_energy_with_fermi_level_in_mid_gap_eV": -2.96, "growth_for_these_energies": {"favours_the_defect": "most", "chemical_potentials_from_elements_at_0_K_eV": {"Si": -0.76}, "in_equilibrium_with": ["solid Ta₅Si₃ from the Materials Project", "solid Li₂SiO₃ from the Materials Project", "solid LiTaSiO₅ from the Materials Project"]}}, "bader_charges": {"method": "Bader's partition of r²SCAN's density in our DFT code, on VASP's structures and spins, in units of e. They are usually much smaller than formal charges.", "by_the_cell's_charge": {"+4": {"guest": 3.31, "nearest_neighbours": [{"element": "O", "count": 6, "mean_charge": -1.46, "in_the_perfect_crystal": -1.32}]}, "+2": {"guest": 2.42, "nearest_neighbours": [{"element": "O", "count": 3, "mean_charge": -1.5, "in_the_perfect_crystal": -1.32}]}}}, "second_code": {"method": "Our DFT code repeated the stable states in r²SCAN as single points on VASP's structures and spins, with its own PAW files and its own energies of the elements. It then searched each for a lower electronic state, with the spin free and the atoms held. The structures, the band edges, any change in a larger supercell and any hydrogen-like estimate are taken from the first calculation, so those aren't checked.", "formation_energy_from_the_elements_in_mid_gap": {"VASP_eV": -3.67, "dft_eV": -3.72, "difference_as_percent": -1.3}, "search_by_charge": {"+4": "It found no state more than 0.05 eV lower.", "+2": "It found no state more than 0.05 eV lower."}}}, "HSE06": {"method": {"name": "HSE06 supercell at one k-point, with the atoms relaxed from where r²SCAN left them after a search in PBEsol, and corrected for its size, with r²SCAN's changes of energy in a larger supercell of 190 atoms", "program": "Our DFT code, after the semilocal runs in VASP 6.6.1, with our own scripts for the search, the relaxations and the size correction", "known_error": "As it's run here, against 9 measured levels of interstitials (all in Si or Ge), this method was 0.13 eV off on average, or 12% of the gap (28% at worst), where guessing mid-gap is 26% off. Any that it didn't find in the gap (2) count as at its edge. That missed our pass mark, since it lacked over a fifth of the levels. It gave no value for 1 more. The tests of the method as it's run here weren't blind: the calculation, and our rules for which values count, were refined after results on those cases had been seen, though nothing was fitted to them."}, "values": {"host_band_gap_eV": 5.43, "stable_charges": null, "transition_levels": [{"charges": "+4/+2", "above_valence_band_eV": null, "below_conduction_band_eV": null}, {"charges": "+2/+1", "above_valence_band_eV": null, "below_conduction_band_eV": null}, {"charges": "+1/0", "above_valence_band_eV": null, "below_conduction_band_eV": null}]}}, "DD-RSH-CAM": {"method": {"name": "DD-RSH-CAM supercell at one k-point, with the atoms relaxed from where r²SCAN left them after a search in PBEsol, and corrected for its size, with r²SCAN's changes of energy in a larger supercell of 190 atoms", "program": "Our DFT code, after the semilocal runs in VASP 6.6.1, with our own scripts for the search, the relaxations and the size correction", "known_error": "As it's run here, against 9 measured levels of interstitials (all in Si or Ge), this method was 0.23 eV off on average, or 20% of the gap (54% at worst), and mostly too high, where guessing mid-gap is 26% off. Any that it didn't find in the gap (2) count as at its edge. That missed our pass mark, since it lacked over a fifth of the levels. It gave no value for 1 more. The tests of the method as it's run here weren't blind: the calculation, and our rules for which values count, were refined after results on those cases had been seen, though nothing was fitted to them."}, "values": {"host_band_gap_eV": 6.54, "stable_charges": null, "transition_levels": [{"charges": "+4/+2", "above_valence_band_eV": null, "below_conduction_band_eV": null}, {"charges": "+2/+1", "above_valence_band_eV": null, "below_conduction_band_eV": null}, {"charges": "+1/0", "above_valence_band_eV": null, "below_conduction_band_eV": null}]}}}, "agreement": "This defect has settled charges or levels only in r²SCAN, so no other functional confirms them.", "formation_energy_from_the_elements_in_mid_gap": {"about": "The guest comes from its element at 0 K, and any atom that it replaces returns to its own, so no compound limits their chemical potentials. The Fermi level is in the middle of HSE06's gap, and each method has its own lowest charge there. The elements have r²SCAN's structures and magnetic orders in each method, but for weak moments and moves worth under 0.05 eV, and any change that r²SCAN found in a larger supercell is added in each. Unless it's noted otherwise, the r²SCAN and rev-vdW-DF2 values are VASP's, shifted by our DFT code's difference from it on single points in r²SCAN. The HSE06 value comes from the same code and supercells as its levels, with no dispersion forces. The rev-vdW-DF2 value comes from single points in VASP on r²SCAN's structures and spins, at each charge within 0.5 eV of the lowest in r²SCAN. HSE06's and rev-vdW-DF2's formation energies haven't been checked against measurements.", "r²SCAN": {"program": "VASP, shifted towards our DFT code", "charge": 4, "energy_eV": -3.72}, "HSE06": {"program": "our DFT code", "charge": 4, "energy_eV": -3.92, "by_charge_with_fermi_level_at_valence_band_top_eV": {"+4": -14.78}}, "rev-vdW-DF2": {"program": "VASP, shifted towards our DFT code", "charge": 4, "energy_eV": -3.46}, "agreement": {"on_the_sign": "they agree", "spread_eV": 0.46, "spread_as_percent_of_the_mean_size": 12}}, "explaining_quantities": {"about": "These are for the first supercell, and the charges that came out stable, except those whose energy is only an estimate. Each functional relaxes from the last one's structure, and stops once it's predicted to gain under 8 meV more (16 in r²SCAN, after its first step), so distances may be a few hundredths of an Å off its own minimum, or still the last one's. One k-point can split bonds that should be equal, by as much as 6% for a soft centre in a narrow gap, and so a splitting of that size doesn't show a real distortion. A guest's move off its site may be false too. Orbitals are Kohn–Sham ones at the supercell's one k-point, which misses the band edges, and count from that functional's own valence-band top with no correction for the cell's charge, so they aren't transition levels. The nearest atoms needn't all be bonded.", "host_band_edges_on_r²SCAN's_structure_with_the_mean_potentials_aligned": {"r²SCAN": {"valence_band_top_eV": 0.0, "conduction_band_bottom_eV": 4.33}, "HSE06": {"valence_band_top_eV": -0.72, "conduction_band_bottom_eV": 4.71}}, "host_static_permittivity_in_r²SCAN_principal_values": [34.2, 39.5, 39.5], "r²SCAN": {"moments_and_shares": "within VASP's atomic spheres", "by_charge": {"+4": {"nearest_atoms_Å": {"O": [1.78, 1.79, 1.8, 1.86, 1.88, 1.89]}, "largest_move_of_a_host_atom_Å": 3.09, "the_cell's_moment_μB": 0, "highest_filled_orbital": {"eV": -0.04, "percent_on_the_guest": 0}, "lowest_empty_orbital": {"eV": 4.31, "percent_on_the_guest": 0}}, "+2": {"nearest_atoms_Å": {"O": [1.65, 1.65, 1.65], "Ta": [2.47]}, "largest_move_of_a_host_atom_Å": 1.61, "the_cell's_moment_μB": 0, "highest_filled_orbital": {"eV": 2.23, "percent_on_the_guest": 19}, "lowest_empty_orbital": {"eV": 4.41, "percent_on_the_guest": 0}}}}, "HSE06": {"moments_and_shares": "Hirshfeld's and Voronoi's, in our DFT code", "by_charge": {"+4": {"is_settled": false, "nearest_atoms_Å": {"O": [1.78, 1.79, 1.8, 1.86, 1.87, 1.88]}, "largest_move_of_a_host_atom_Å": 3.09, "the_cell's_moment_μB": 0, "highest_filled_orbital": {"eV": -0.06, "percent_on_the_guest": 0}, "lowest_empty_orbital": {"eV": 5.45, "percent_on_the_guest": 0}}, "+2": {"is_settled": false, "nearest_atoms_Å": {"O": [1.65, 1.65, 1.65], "Ta": [2.48]}, "largest_move_of_a_host_atom_Å": 1.6, "the_cell's_moment_μB": 0, "highest_filled_orbital": {"eV": 2.5, "percent_on_the_guest": 27}, "lowest_empty_orbital": {"eV": 5.56, "percent_on_the_guest": 0}}}}, "DD-RSH-CAM": {"moments_and_shares": "Hirshfeld's and Voronoi's, in our DFT code", "by_charge": {"+4": {"is_settled": false, "nearest_atoms_Å": {"O": [1.78, 1.78, 1.79, 1.84, 1.86, 1.86]}, "largest_move_of_a_host_atom_Å": 3.09, "the_cell's_moment_μB": 0, "highest_filled_orbital": {"eV": -0.04, "percent_on_the_guest": 0}, "lowest_empty_orbital": {"eV": 6.61, "percent_on_the_guest": 0}}, "+2": {"is_settled": false, "nearest_atoms_Å": {"O": [1.64, 1.64, 1.64], "Ta": [2.5]}, "largest_move_of_a_host_atom_Å": 1.6, "the_cell's_moment_μB": 0, "highest_filled_orbital": {"eV": 2.81, "percent_on_the_guest": 29}, "lowest_empty_orbital": {"eV": 6.7, "percent_on_the_guest": 0}}}}}, "structure": {"host": {"relaxed_in": "r²SCAN", "relaxed_by": "our DFT code", "cell": {"a": 5.137, "c": 13.801}, "sites": [["Li", "6a", 0, 0, 0], ["Ta", "6a", 0, 0, 0.2171], ["O", "18b", 0.0471, 0.3436, 0.286]], "starting_structure": "a measured one from the Crystallography Open Database"}, "defect_in_r²SCAN": {"supercell_vectors_Å": [[5.137, -8.898, 0.0], [-5.137, -8.898, 0.0], [-5.137, -2.966, -9.201]], "the_16_nearest_atoms_from_the_guest_by_charge_Å": {"+4": [["O", 1.58, -0.06, -0.81], ["O", -0.82, -1.36, -0.82], ["O", -0.75, 1.41, -0.82], ["O", -1.4, 0.13, 1.22], ["O", 0.59, -1.3, 1.22], ["O", 0.82, 1.18, 1.22], ["Ta", 0.01, 0.0, 2.86], ["Li", 0.08, 2.99, 0.46], ["Ta", -2.63, 1.54, 0.39], ["Ta", 2.67, 1.48, 0.37], ["Ta", -0.02, -3.06, 0.42], ["O", 1.63, 2.71, -0.92], ["O", -3.18, 0.09, -0.94], ["O", 1.51, -2.84, -0.92], ["Ta", -2.56, -1.46, -1.87], ["Ta", 2.52, -1.55, -1.89]], "+2": [["O", 0.85, 1.27, -0.61], ["O", 0.68, -1.38, -0.6], ["O", -1.54, 0.11, -0.6], ["Ta", 0.0, 0.01, 2.47], ["O", -1.05, -1.52, 1.94], ["O", 1.84, -0.14, 1.94], ["O", -0.8, 1.67, 1.94], ["Li", -2.52, -1.46, 0.21], ["Li", 2.52, -1.45, 0.22], ["Li", 0.0, 2.92, 0.21], ["Li", 0.0, 0.0, -2.93], ["Ta", 2.6, 1.48, -1.48], ["Ta", -0.02, -2.99, -1.48], ["Ta", -2.59, 1.51, -1.48], ["O", -0.95, -1.7, -2.81], ["O", -1.0, 1.67, -2.82]]}}}, "notes": {"on all the methods": ["Charges from +4 to 0 were calculated, in a supercell of 80 atoms whose images lie 10.3 Å apart. There, at one mean-value k-point, away from Γ, VASP relaxed 56 defect structures with PBEsol, and then, with r²SCAN, the best at each charge that the defect held. A relaxation stops, often at its first step in the second functional, once it is predicted to gain under 4 meV more in the first or 8 meV in the second (16 after its first step), and that gain is counted. One that runs out of steps may have up to 50 meV left. The size correction (after Kumagai and Oba) uses a static permittivity of 34 to 39 by axis. Of the structures in PBEsol, 24 began from random places, at charges of +4 and +2. Where PBEsol left other forms near the best there, the lowest few were relaxed in r²SCAN too. Last, four in PBEsol began from the best structure of a nearby charge. That stage found no clearly lower state that is counted. Since the first supercell's size can decide between close structures, two more of them, at a charge of +4, were relaxed in r²SCAN in a larger one too. For the charge +4 such a structure lies 0.27 eV (5% of HSE06's gap) below the earlier choice there, and 0.05 eV above it in the first supercell. It takes that one's place in both cells. A structure that was replaced didn't go on to the hybrids, in which it could be the lower.", "Only its likeliest places and some random ones were calculated, so a lower one may have been missed.", "A guest that takes a host atom's site, and leaves that atom between the others, can count as this defect too, but the search often misses such forms. The values aren't compared with those of the two as separate defects, which may cost less.", "At a charge of +4 it has in effect taken one Li's site in the first supercell, so the atom without a site is the host's.", "Only the nearest neighbours are listed, so longer bonds may be left out.", "Every value leaves out spin–orbit coupling, which in r²SCAN narrows the host's gap by 0.12 eV (3%).", "The host was relaxed with its symmetry kept. On a coarser k-mesh that both codes took, VASP's gap with the supercell's PAW files differs from our DFT code's in HSE06 by −0.098 eV (−1.8%), and in DD-RSH-CAM by −0.198 eV (−3.0%). The conduction-band bottom is set by our DFT code's gap, so depths below it from VASP's cells would change by as much against VASP's own.", "DD-RSH-CAM's share of exact exchange comes from the electronic permittivity in r²SCAN, and wasn't made self-consistent. Fitted to the screening in the random-phase approximation on r²SCAN's bands, its inverse range is 1.42 Å⁻¹.", "The search can still miss a lower structure. In 91 settled defects of a random sample, twelve further random starting structures at each charge that they held lowered the least energy at some Fermi level by over 0.1 eV in 11, in r²SCAN's first supercell. The median of those falls was 0.4 eV (17% of the gap), and the largest 1.9 eV. Counting unstable charges too, 27 of 424 states fell by over 0.1 eV. This record's values include no such further random structures.", "To scale any error here, 0.1 eV is 1.8% of this crystal's gap in HSE06. The tests and other runs of ours that the methods' notes cite mostly used earlier builds of the programs."], "on r²SCAN": ["Aligned by the mean electrostatic potential, HSE06's valence-band top lies 0.72 eV below r²SCAN's, and its conduction-band bottom 0.38 eV above r²SCAN's, whose gap is 4.33 eV with the supercell's settings. Unless it is said below, a deep level stays put while those edges move, so its depth changes by that edge's shift.", "With r²SCAN, VASP also relaxed the states that are stable or nearly so in a larger supercell, of 190 atoms whose images lie 13.7 Å apart, and corrected them likewise. That changed their energies by −0.06 eV at +4 and −0.10 eV at +2. The results include those changes, while the structures are the first cell's. Any other charge takes the change of the nearest one that was repeated, or of that one's earlier structure where the larger cell chose another. Counting from the valence-band top, and with the structures that the larger cell chose, the first cell alone gave (+4/+2) unsettled at 4.24 eV; (+2/+1) not settled; (+1/0) not settled.", "The level (+4/+2) is where those two charges cross, but the charge +3 may be stable between them, since the search for a trapped electron found, as its lowest, one that has at most a quarter of its orbital on any one atom, and whose depth this method can't give. Such a carrier can still be a small polaron that one atom shares with its neighbours. By r²SCAN or r²SCAN+rVV10, with the self-interaction taken out, most that we examined had over two thirds of their orbital on seven atoms. The charge of +2 may not be stable at all, since the state at a charge of +3 may lie lower. The level (+2/+1) isn't settled: at a charge of +1, its electron might trap itself in so polar a crystal, and no distortion that would trap it was calculated. It isn't known whether the defect can turn negative.", "At a charge of +2, it has 3 O at 1.65 Å, and one Ta atom has moved 1.6 Å away from it. At a charge of +4, it has 6 O at 1.78 to 1.89 Å, and one Li atom has moved 3.1 Å away from it.", "From its element at 0 K, whatever else that would form, it costs 0.76 eV less.", "These further numbers aren't settled. A state at a charge of +3 isn't counted, since a carrier might trap itself more deeply. If it is counted, then by r²SCAN's own states, at +4, +3, +2 and 0, the metastable (+4/+3) lies 0.09 eV below the conduction-band bottom. At a charge of +3 the search for a trapped electron found one that is bound by 0.62 eV, but only 23% of it lies on its leading atom. The distortion that traps the electron costs 0.56 eV, so that its light would peak at 4.25 eV. With a calculated band mass of 1.6 free-electron masses, a hydrogen-like model would bind the electron at a charge of +1 by roughly 0.063 eV.", "Whether a charge more negative than +1 is stable isn't known, since that turns on an energy that this method can't give.", "These numbers aren't settled, and are only for information. With the Fermi level at the valence-band top, the formation energy came out at 0.00 eV or less at a charge of +1 and 5.42 eV or less at 0. A bound isn't a run's energy, but that of the next charge with a weakly bound carrier added.", "O₂ is taken as no richer than at 1000 K and 1 bar, and all else is at 0 K. With the Fermi level less than 3.46 eV above the valence-band top its energy is below zero, so it would form until it had pushed the Fermi level back.", "In such a compound of Ta, HSE06's gap may be too wide as well as too narrow, and the levels' depths err with it. The edges' error also passes into the formation energies of charged states, and of those with a shallow or localised carrier.", "The chemical potentials rest on energies at 0 K in r²SCAN, by our DFT code, of the elements, the host and any competing phases, each relaxed within its symmetry and searched for lower magnetic states in small cells. Those phases were picked from lists of known and predicted crystals by earlier calculations and learned potentials' estimates, so one may have been missed. Unmeasured cells that seem to be only the host with a little of the guest weren't counted."], "on HSE06": ["Our DFT code then relaxed the perfect cell and four of the defect's structures in HSE06, on the same lattice. The perfect cell's atoms moved by up to 0.02 Å, which gained 0.08 eV, and the defect's structures were given the same moves beforehand. The valence-band top and the gap of 5.43 eV are HSE06's by our DFT code for the crystal's own cell, whose atoms were relaxed likewise, but on a k-mesh and with its symmetry kept. That narrowed the gap by 0.01 eV.", "At each structure's end our DFT code searched for a lower electronic state, with the net spin free. The atoms were held in that search, so it can miss a state that is lower only once they have moved. For the states that count it found none more than 0.03 eV lower.", "With r²SCAN, VASP also relaxed the states that are stable or nearly so in a larger supercell, of 190 atoms whose images lie 13.7 Å apart, and corrected them likewise. That changed their energies by −0.06 eV at +4 and −0.10 eV at +2. HSE06 wasn't run in that cell, and its energies at those charges are given the same changes. Any other charge takes the change of the nearest one that was repeated, or of that one's earlier structure where the larger cell chose another.", "As the Fermi level rises through the gap, the defect's charge seems to go from +4 to +2, then +1, then 0. (+4/+2) isn't settled: at a charge of +3, the search for a trapped electron found, as its lowest, one that has at most a quarter of its orbital on any one atom, and whose depth this method can't give. Such a carrier can still be a small polaron that one atom shares with its neighbours. By r²SCAN or r²SCAN+rVV10, with the self-interaction taken out, most that we examined had over two thirds of their orbital on seven atoms. Whatever that state's energy, the charges +4 and +2 cross 4.25 eV above the valence-band top and 1.18 eV below the conduction-band bottom. The charge of +2 may not be stable at all, since the state at a charge of +3 may lie lower. (+2/+1) isn't settled: at a charge of +1, its electron might trap itself in so polar a crystal, and no distortion that would trap it was calculated. (+1/0) isn't settled: at a charge of +1, its electron might trap itself in so polar a crystal, and no distortion that would trap it was calculated. It isn't known whether the defect can turn negative.", "Counting from the valence-band top, the study from r²SCAN's energies, in HSE06's gap of 5.44 eV on r²SCAN's structure, has (+4/+2) unsettled at 4.23 eV; (+2/+1) not settled; (+1/0) not settled. Not all of that study's levels are settled.", "At a charge of +2, it has 3 O at 1.65 Å, and one Ta atom has moved 1.6 Å away from it. At a charge of +4, it has 6 O at 1.78 to 1.88 Å, and one Li atom has moved 3.1 Å away from it.", "The defect's own relaxation in HSE06 gained 0.03 eV at +4, 0.03 eV at +2 and 0.03 eV at 0.", "These further numbers aren't settled. A state at a charge of +3 isn't counted, since a carrier is held only weakly or loosely, and a distortion that wasn't calculated might trap it. If it is counted, then by HSE06's own states, at +4, +3, +2 and 0, the metastable (+4/+3) lies 0.03 eV below the conduction-band bottom, and the uncounted state at a charge of +3 misses being stable by 1.15 eV.", "In such a compound of Ta, HSE06's gap may be too wide as well as too narrow, and the levels' depths err with it."], "on DD-RSH-CAM": ["Our DFT code then relaxed the perfect cell and four of the defect's structures in DD-RSH-CAM, on the same lattice. The perfect cell's atoms moved by up to 0.04 Å, which gained 0.30 eV, and the defect's structures were given the same moves beforehand. The valence-band top and the gap of 6.54 eV are DD-RSH-CAM's by our DFT code for the crystal's own cell, whose atoms were relaxed likewise, but on a k-mesh and with its symmetry kept. That narrowed the gap by 0.01 eV. DD-RSH-CAM's share of exact exchange falls from 100% at short range to 22% at long range, which is the inverse of the crystal's electronic permittivity, and is half way between at 0.3 Å. Where a band edge is made of d levels whose shell isn't full, DD-RSH-CAM's gap can be far too wide: by 1 to 3 eV in the monoxides from MnO to NiO (Liu et al., 2020, J. Phys.: Condens. Matter 32, 015502). In our tests it is 0.7 eV too wide in TiO₂, whose shell is empty, and in LiCoO₂, whose cobalt has no moment, it is 6.5 eV where HSE06 gives 4.2.", "At each structure's end our DFT code searched for a lower electronic state, with the net spin free. The atoms were held in that search, so it can miss a state that is lower only once they have moved. For the states that count it found none more than 0.03 eV lower.", "With r²SCAN, VASP also relaxed the states that are stable or nearly so in a larger supercell, of 190 atoms whose images lie 13.7 Å apart, and corrected them likewise. That changed their energies by −0.06 eV at +4 and −0.10 eV at +2. DD-RSH-CAM wasn't run in that cell, and its energies at those charges are given the same changes. Any other charge takes the change of the nearest one that was repeated, or of that one's earlier structure where the larger cell chose another.", "As the Fermi level rises through the gap, the defect's charge seems to go from +4 to +2, then +1, then 0. (+4/+2) isn't settled: at a charge of +3, the search for a trapped electron found, as its lowest, one that has at most a quarter of its orbital on any one atom, and whose depth this method can't give. Such a carrier can still be a small polaron that one atom shares with its neighbours. By r²SCAN or r²SCAN+rVV10, with the self-interaction taken out, most that we examined had over two thirds of their orbital on seven atoms. Whatever that state's energy, the charges +4 and +2 cross 4.99 eV above the valence-band top and 1.55 eV below the conduction-band bottom. The charge of +2 may not be stable at all, since the state at a charge of +3 may lie lower. (+2/+1) isn't settled: at a charge of +1, its electron might trap itself in so polar a crystal, and no distortion that would trap it was calculated. (+1/0) isn't settled: at a charge of +1, its electron might trap itself in so polar a crystal, and no distortion that would trap it was calculated. It isn't known whether the defect can turn negative.", "Counting from the valence-band top, the study from r²SCAN's energies, in HSE06's gap of 5.4 eV, has (+4/+2) unsettled at 4.23 eV; (+2/+1) not settled; (+1/0) not settled. Not all of that study's levels are settled.", "At a charge of +2, it has 3 O at 1.64 Å, and one Ta atom has moved 1.6 Å away from it. At a charge of +4, it has 6 O at 1.78 to 1.86 Å, and one Li atom has moved 3.1 Å away from it.", "The defect's own relaxation in DD-RSH-CAM gained 0.10 eV at +4, 0.07 eV at +2 and 0.11 eV at 0.", "These further numbers aren't settled. A state at a charge of +3 isn't counted, since a carrier is held only weakly or loosely, and a distortion that wasn't calculated might trap it. If it is counted, then by DD-RSH-CAM's own states, at +4, +3, +2 and 0, the metastable (+4/+3) lies 0.39 eV below the conduction-band bottom, and the uncounted state at a charge of +3 misses being stable by 1.17 eV."]}, "run_times": ["HSE06 single point, with a search for lower states, in our DFT code (80 atoms): 482 s on 8 vCPUs (AMD EPYC).", "HSE06 relaxation, with a search for lower states, in our DFT code, 5 runs (80 to 81 atoms): 239 to 4,364 s each on 8 vCPUs (AMD EPYC, Intel Xeon).", "HSE06 band edges of the host in our DFT code (10 atoms): 16 s on 16 vCPUs (AMD EPYC).", "HSE06 relaxation of the host's own cell in our DFT code (10 atoms): 72 s on 8 vCPUs (Intel Xeon).", "HSE06 band edges of the host in our DFT code (10 atoms): 183 s on 8 vCPUs (Intel Xeon).", "DD-RSH-CAM single point, with a search for lower states, in our DFT code (80 atoms): 613 s on 8 vCPUs (AMD EPYC).", "DD-RSH-CAM relaxation, with a search for lower states, in our DFT code, 5 runs (80 to 81 atoms): 610 to 2,102 s each on 8 vCPUs (AMD EPYC).", "DD-RSH-CAM band edges of the host in our DFT code (10 atoms): 32 s on 16 vCPUs (AMD EPYC).", "DD-RSH-CAM relaxation of the host's own cell in our DFT code (10 atoms): 115 s on 8 vCPUs (AMD EPYC).", "DD-RSH-CAM band edges of the host in our DFT code (10 atoms): 120 s on 8 vCPUs (AMD EPYC).", "HSE06 single point of a reference in our DFT code (2 atoms): 11 s on 8 vCPUs (AMD EPYC).", "r²SCAN single point, with a search for lower states, in our DFT code, 3 runs (80 to 81 atoms): 73 to 180 s each on 8 vCPUs (AMD EPYC, Intel Xeon).", "r²SCAN single point of a reference in our DFT code (2 atoms): 3 s on 8 vCPUs (AMD EPYC)."]}